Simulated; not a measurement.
{"series": "H on P's site in GaP, at each charge, as a scatterer of heat", "what_changes": "the charge", "about": "These values are gathered from the members' own records, and the series may have further members that aren't given here. A pair of members is compared in the methods that have both. The methods disagree on it if two put it in opposite orders, each by more than any stated margin, and it's otherwise too close to tell if one is within that margin. Signs are counted likewise. A percentage is null where the mean size is within the margin. Agreement between methods doesn't show that they're right.", "quantities": [{"quantity": "the thermal resistivity that 1e20 defects per cm³ add at 300 K, in m K/kW", "methods_and_checks": ["Each value is from VASP's force constants in that method, our T-matrix for one defect, and phono3py's Boltzmann equation, with our own sum over the three lowest branches. HSE06 and PBEsol take part of their force constants from r²SCAN, so the three aren't independent. Scattering by free carriers is left out, and for dopants that give them the measured added resistivity is typically four times r²SCAN's. For other impurities r²SCAN's is typically off by a factor of 1.6, either way. Both missed our pass mark of 1.5. Defects nearly always lower the conductivity, so the tally of signs says little here."], "members": [{"member": "a charge of +2", "note": "It's rough in every method, for a reason that its own record gives. In r²SCAN the guest has moved 0.7 Å off the site of the P that it replaces, so it isn't a plain substitution.", "r²SCAN": 31.5, "HSE06": 30.1, "PBEsol": 36.0}, {"member": "a charge of 0", "note": "In r²SCAN the guest has moved 1.2 Å off the site of the P that it replaces, so it isn't a plain substitution, and is more like an interstitial beside a vacancy.", "r²SCAN": 21.4, "HSE06": 21.8, "PBEsol": 21.4}], "agreement": {"all methods": {"on_each_member's_sign": {"agree": 2, "disagree": 0}, "on_each_pair's_order": {"agree": 1, "disagree": 0}}, "HSE06 against r²SCAN": {"on_each_member's_sign": {"agree": 2, "disagree": 0}, "on_each_pair's_order": {"agree": 1, "disagree": 0}, "mean_difference": -0.5, "mean_absolute_difference_as_percent_of_the_mean_size": 3.4, "mean_absolute_difference_in_changes_between_members_as_percent_of_their_mean_size": 17.8}, "PBEsol against r²SCAN": {"on_each_member's_sign": {"agree": 2, "disagree": 0}, "on_each_pair's_order": {"agree": 1, "disagree": 0}, "mean_difference": 2.25, "mean_absolute_difference_as_percent_of_the_mean_size": 8.5, "mean_absolute_difference_in_changes_between_members_as_percent_of_their_mean_size": 44.6}}}, {"quantity": "the fall in the conductivity, as a mean over directions, at 300 K with 1e20 defects per cm³, in per cent", "methods_and_checks": ["Each value is from VASP's force constants in that method, our T-matrix for one defect, and phono3py's Boltzmann equation, with our own sum over the three lowest branches. HSE06 and PBEsol take part of their force constants from r²SCAN, so the three aren't independent. Scattering by free carriers is left out, and for dopants that give them the measured added resistivity is typically four times r²SCAN's. For other impurities r²SCAN's is typically off by a factor of 1.6, either way. Both missed our pass mark of 1.5. Defects nearly always lower the conductivity, so the tally of signs says little here."], "members": [{"member": "a charge of +2", "note": "It's rough in every method, for a reason that its own record gives. In r²SCAN the guest has moved 0.7 Å off the site of the P that it replaces, so it isn't a plain substitution.", "r²SCAN": 76.4, "HSE06": 77.3, "PBEsol": 78.0}, {"member": "a charge of 0", "note": "In r²SCAN the guest has moved 1.2 Å off the site of the P that it replaces, so it isn't a plain substitution, and is more like an interstitial beside a vacancy.", "r²SCAN": 68.8, "HSE06": 71.1, "PBEsol": 67.8}], "agreement": {"margin": 1.0, "all methods": {"on_each_member's_sign": {"agree": 2, "disagree": 0}, "on_each_pair's_order": {"agree": 1, "disagree": 0}}, "HSE06 against r²SCAN": {"on_each_member's_sign": {"agree": 2, "disagree": 0}, "on_each_pair's_order": {"agree": 1, "disagree": 0}, "mean_difference": 1.6, "mean_absolute_difference_as_percent_of_the_mean_size": 2.2, "mean_absolute_difference_in_changes_between_members_as_percent_of_their_mean_size": 18.4}, "PBEsol against r²SCAN": {"on_each_member's_sign": {"agree": 2, "disagree": 0}, "on_each_pair's_order": {"agree": 1, "disagree": 0}, "mean_difference": 0.3, "mean_absolute_difference_as_percent_of_the_mean_size": 1.8, "mean_absolute_difference_in_changes_between_members_as_percent_of_their_mean_size": 34.2}}}, {"quantity": "the guest's mean stiffness against being moved alone, as a change in per cent from that of the atom that it replaces", "methods_and_checks": ["Each value is from VASP's force constants in that method, our T-matrix for one defect, and phono3py's Boltzmann equation, with our own sum over the three lowest branches. HSE06 and PBEsol take part of their force constants from r²SCAN, so the three aren't independent. Scattering by free carriers is left out, and for dopants that give them the measured added resistivity is typically four times r²SCAN's. For other impurities r²SCAN's is typically off by a factor of 1.6, either way. Both missed our pass mark of 1.5."], "members": [{"member": "a charge of +2", "note": "It's rough in every method, for a reason that its own record gives. In r²SCAN the guest has moved 0.7 Å off the site of the P that it replaces, so it isn't a plain substitution.", "r²SCAN": -72.0, "HSE06": -73.0, "PBEsol": -75.0}, {"member": "a charge of 0", "note": "In r²SCAN the guest has moved 1.2 Å off the site of the P that it replaces, so it isn't a plain substitution, and is more like an interstitial beside a vacancy.", "r²SCAN": -82.0, "HSE06": -83.0, "PBEsol": -82.0}], "agreement": {"margin": 2.0, "all methods": {"on_each_member's_sign": {"agree": 2, "disagree": 0}, "on_each_pair's_order": {"agree": 1, "disagree": 0}}, "HSE06 against r²SCAN": {"on_each_member's_sign": {"agree": 2, "disagree": 0}, "on_each_pair's_order": {"agree": 1, "disagree": 0}, "mean_difference": -1.0, "mean_absolute_difference_as_percent_of_the_mean_size": 1.3, "mean_absolute_difference_in_changes_between_members_as_percent_of_their_mean_size": 0.0}, "PBEsol against r²SCAN": {"on_each_member's_sign": {"agree": 2, "disagree": 0}, "on_each_pair's_order": {"agree": 1, "disagree": 0}, "mean_difference": -1.5, "mean_absolute_difference_as_percent_of_the_mean_size": 1.9, "mean_absolute_difference_in_changes_between_members_as_percent_of_their_mean_size": 30.0}}}]}